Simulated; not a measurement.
{"formula": "LiSr3RuO6", "space_group": "R-3c", "property": "electric field gradients and quadrupole couplings", "method": {"name": "r²SCAN", "program": "dft", "known_error": "In our tests on 74 crystals, none a known magnet or with a U, 83 quadrupole couplings lay typically 10% from the measured ones, but small ones can be far off, and in four salts with nearly degenerate d orbitals Fe's Mössbauer splittings were mostly 1.6 to 3 times too large."}, "notes": ["The gradients are for atoms at rest. Vzz is the tensor's principal value of largest size. A coupling is the size of eQVzz/h, for the isotope's tabulated quadrupole moment Q (Stone, IAEA, INDC(NDS)-0833, 2021).", "The gradients are those of the magnetic state, whose order, uneven filling of the orbitals or slight distortion can give a site a gradient or an asymmetry that the structure's symmetry forbids. Where it makes a site's atoms differ, the largest is given. An NQR line leaves out the hyperfine field of that order, which would split it.", "The remaining notes are on the crystal's structure and ground state.", "r²SCAN can choose the wrong magnetic order, or give one to a crystal that really has none."], "caution": "Some of these results are doubtful; see the notes after them.", "values": {"sites": {"Li": {"Vzz_1e21_V_per_m2": -0.082, "asymmetry": 0.0, "Vzz_axis": "along c", "isotope": "7Li", "quadrupole_coupling_size_MHz": 0.079, "highest_NQR_line_MHz": 0.039}, "Sr": {"Vzz_1e21_V_per_m2": -4.76, "asymmetry": 0.91, "isotope": "87Sr", "quadrupole_coupling_size_MHz": 35.1, "highest_NQR_line_MHz": 5.45}, "Ru": {"Vzz_1e21_V_per_m2": -0.95, "asymmetry": 0.0, "isotope": "101Ru", "quadrupole_coupling_size_MHz": 10.5, "highest_NQR_line_MHz": 3.16}, "O": {"Vzz_1e21_V_per_m2": 5.74, "asymmetry": 0.05, "isotope": "17O", "quadrupole_coupling_size_MHz": 3.56, "highest_NQR_line_MHz": 1.07}}}, "structure": {"cell": {"a": 9.643, "c": 11.088}, "sites": [["Li", "6a", 0, 0, 0.25], ["Sr", "18e", 0.3587, 0, 0.25], ["Ru", "6b", 0, 0, 0], ["O", "36f", 0.0216, 0.1739, 0.395]], "relaxed_in": "r²SCAN", "starting_structure": "a calculated one from the Materials Project"}, "ground_state": {"method": "r²SCAN", "program": "dft", "energy_above_hull_meV_per_atom": 0, "magnetic_order": "antiferromagnetic"}, "notes_on_the_results": {"notes": ["Where the asymmetry is near 1, Vzz's sign and axis say little.", "The remaining notes are on the crystal's structure and ground state.", "Without a U, the gap in r²SCAN of a compound with moments on an open d shell can be several times too narrow.", "The ground state leaves out spin–orbit coupling, which is strong on Ru, and can change or remove the moments, and with them the order and any gap."]}, "run_times": {"this_property": ["r²SCAN single point with electric field gradients (22 atoms, 128 k-points, spin-polarised): 22 s on 16 vCPUs (AMD EPYC)."]}}